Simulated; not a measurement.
{"material": "amorphous Hf₀.₈B₀.₂O₁.₃₈N₀.₃₅ on GaN", "family": "amorphous insulators on GaN and silicon carbide", "design": {"channel": "GaN", "host": "Hf", "guest": "B", "share": 0.2, "nitrogen": 0.2}, "what": "one cell of amorphous Hf₀.₈B₀.₂O₁.₃₈N₀.₃₅", "formula": "Hf32B8N14O55", "method": "Quenched from the melt with the learned potential PET-MAD, which also gave the vibrations, and relaxed with its cell in r²SCAN (our DFT code). The gap with vibrations is from one snapshot, so its difference from the gap at rest is noisy. A gap is at Γ. It passes over one filled level for every 20 anions, and up to as many empty ones that are spread over fewer than ten atoms. The optical permittivity is from r²SCAN in VASP.", "check_against_measurements": {"summary": "Barriers for holes were compared with 18 photoemission values from three groups, mostly of simple oxides on GaN. A change of insulator within one group's values was 0.63 eV off, against 1.03 eV for predicting no change, but among the metal oxides alone it was hardly better than predicting no change. Barriers for electrons failed the same check (1.6 eV off, no better than no change), and oxynitrides, the interface's own dipole and the other properties are unchecked.", "properties": {"barrier for holes": {"bar": "missed, with an error in a change of 0.63 eV, where 0.5 was allowed and predicting no change gives 1.03", "least_change_taken_as_resolved": "0.65 eV"}}, "failed": {"barrier for electrons": "an error in a change of 1.63 eV, against a bar of 0.50 and 1.60 for predicting no change"}}, "known_limit": "Against 12 measured cases on GaN and SiC, ten of this method's conduction edges were within about 0.8 eV, as often high as low. MgO's was about 3 eV too low, and that of an oxide of Al and Ti 1.5 eV too high. So a change in the barrier for electrons between insulators was no better than predicting none.", "caveats": ["By our own rule, a cell is partly crystallised if its cations' strongest Bragg peak is over half a perfect crystal's. Glassy ones have 0.15 to 0.4 of it, and some lie between.", "The hybrid's gaps of these glasses can miss those of real films by about 2 eV either way. Silica's is 9.9 eV against a measured 8.9 (Afanas'ev and Stesmans, 2000), and MgO's barriers on GaN are 2.3 eV for holes and 0.1 for electrons, against a measured 1.2 and 2.8 (Supardan and colleagues, 2019)."], "quench_ps": 14.1, "partly_crystallised": false, "density_g_cm3": 8.356, "optical_permittivity_zz": 4.352, "gap_ev": {"r2scan": 3.732, "hse06": 4.613, "dielectric_dependent_pbe0": 5.199, "dielectric_dependent_pbe0_with_vibrations": 5.083}, "cations": {"B": {"anions_around": 3.0, "median_bond_angstrom": 1.385}, "Hf": {"anions_around": 6.438, "median_bond_angstrom": 2.134}}, "largest_force_left_ev_angstrom": 0.058, "structure_from_learned_potential": {"lattice_angstrom": [[11.105, 0.0, 0.0], [0.0, 11.105, 0.0], [0.0, 0.0, 11.105]], "sites_fractional": [["B", 0.0807, 0.7113, 0.6709], ["N", 0.9969, 0.1894, 0.2339], ["N", 0.4324, 0.4328, 0.0347], ["Hf", 0.1925, 0.4334, 0.7368], ["O", 0.4346, 0.1329, 0.4021], ["N", 0.3801, 0.7828, 0.8807], ["O", 0.2648, 0.889, 0.6263], ["O", 0.1488, 0.2735, 0.4506], ["O", 0.9722, 0.1095, 0.9675], ["O", 0.1191, 0.0282, 0.7522], ["Hf", 0.7297, 0.6212, 0.3881], ["O", 0.9273, 0.3962, 0.4123], ["O", 0.3988, 0.614, 0.1925], ["N", 0.8333, 0.9614, 0.7082], ["O", 0.6049, 0.3035, 0.208], ["B", 0.4458, 0.5572, 0.293], ["Hf", 0.7633, 0.9405, 0.8893], ["O", 0.6239, 0.0648, 0.2729], ["B", 0.6728, 0.4064, 0.1998], ["Hf", 0.2271, 0.6116, 0.2764], ["O", 0.5429, 0.3365, 0.7685], ["B", 0.8126, 0.3621, 0.3836], ["Hf", 0.0057, 0.931, 0.6475], ["Hf", 0.0545, 0.4937, 0.022], ["Hf", 0.1057, 0.1944, 0.6049], ["O", 0.9297, 0.617, 0.1134], ["O", 0.0564, 0.3855, 0.6271], ["O", 0.6132, 0.6409, 0.944], ["Hf", 0.2008, 0.8624, 0.1377], ["Hf", 0.0013, 0.5378, 0.5213], ["O", 0.1222, 0.5951, 0.6673], ["O", 0.5164, 0.3212, 0.5059], ["O", 0.2459, 0.9649, 0.2975], ["Hf", 0.3943, 0.0287, 0.6322], ["Hf", 0.7, 0.8984, 0.3292], ["O", 0.7669, 0.0057, 0.0725], ["Hf", 0.5794, 0.4464, 0.9274], ["O", 0.8766, 0.9261, 0.2829], ["N", 0.0486, 0.7658, 0.5589], ["N", 0.221, 0.9715, 0.9728], ["Hf", 0.615, 0.165, 0.4509], ["B", 0.9261, 0.2712, 0.1677], ["O", 0.673, 0.5046, 0.5329], ["O", 0.8525, 0.5687, 0.6252], ["B", 0.8454, 0.0944, 0.7171], ["Hf", 0.4174, 0.9697, 0.9732], ["Hf", 0.5746, 0.1598, 0.8026], ["Hf", 0.3484, 0.5928, 0.9924], ["O", 0.2111, 0.6885, 0.0839], ["Hf", 0.5085, 0.4543, 0.6333], ["N", 0.7714, 0.1481, 0.8071], ["O", 0.6765, 0.4836, 0.1062], ["Hf", 0.6343, 0.1452, 0.1046], ["Hf", 0.793, 0.6146, 0.9869], ["Hf", 0.9387, 0.7534, 0.2346], ["O", 0.4662, 0.6342, 0.6171], ["Hf", 0.419, 0.0115, 0.2628], ["O", 0.6575, 0.556, 0.7313], ["O", 0.9086, 0.6397, 0.3829], ["O", 0.4933, 0.8646, 0.6111], ["O", 0.2779, 0.2794, 0.2736], ["O", 0.005, 0.3536, 0.9212], ["N", 0.06, 0.7808, 0.7845], ["O", 0.7599, 0.2634, 0.4258], ["O", 0.439, 0.5412, 0.8269], ["N", 0.4454, 0.1193, 0.1061], ["O", 0.3251, 0.413, 0.6147], ["N", 0.5778, 0.093, 0.6265], ["O", 0.9345, 0.1456, 0.6517], ["O", 0.7296, 0.0139, 0.468], ["O", 0.0845, 0.012, 0.5078], ["Hf", 0.0961, 0.3458, 0.2934], ["N", 0.682, 0.7758, 0.4814], ["O", 0.6375, 0.2635, 0.9615], ["Hf", 0.1407, 0.1351, 0.9101], ["Hf", 0.2281, 0.8736, 0.8101], ["O", 0.1751, 0.2548, 0.7697], ["O", 0.0216, 0.8888, 0.1104], ["O", 0.6432, 0.8461, 0.789], ["O", 0.1751, 0.4688, 0.1637], ["O", 0.5948, 0.026, 0.9419], ["O", 0.7804, 0.4485, 0.9081], ["O", 0.9606, 0.3894, 0.1579], ["O", 0.9708, 0.6048, 0.8915], ["O", 0.8212, 0.2341, 0.1057], ["O", 0.7428, 0.7363, 0.2418], ["O", 0.5092, 0.8809, 0.3483], ["Hf", 0.3394, 0.2927, 0.4499], ["Hf", 0.1753, 0.856, 0.4428], ["O", 0.3718, 0.4797, 0.3525], ["N", 0.1144, 0.7617, 0.2919], ["O", 0.544, 0.6069, 0.3507], ["N", 0.8588, 0.7846, 0.917], ["Hf", 0.521, 0.7061, 0.7858], ["O", 0.3891, 0.8797, 0.1305], ["Hf", 0.6719, 0.9172, 0.6116], ["Hf", 0.4813, 0.7439, 0.4732], ["Hf", 0.8422, 0.2782, 0.925], ["B", 0.9633, 0.7279, 0.8667], ["N", 0.3975, 0.06, 0.8063], ["O", 0.2904, 0.1641, 0.5787], ["O", 0.7477, 0.4398, 0.3016], ["O", 0.2055, 0.5117, 0.909], ["B", 0.7345, 0.5448, 0.635], ["O", 0.1291, 0.5102, 0.3912], ["O", 0.2205, 0.246, 0.0207], ["Hf", 0.3592, 0.2874, 0.1134], ["Hf", 0.9312, 0.0401, 0.1425], ["O", 0.31, 0.7281, 0.4168]]}, "structure_after_r2scan": {"lattice_angstrom": [[11.459, -0.112, 0.13], [-0.112, 10.871, -0.042], [0.13, -0.042, 10.968]], "sites_fractional": [["B", 0.0761, 0.713, 0.6762], ["N", 0.992, 0.1843, 0.2306], ["N", 0.4326, 0.4283, 0.0356], ["Hf", 0.1954, 0.4375, 0.7347], ["O", 0.4316, 0.1213, 0.4141], ["N", 0.3792, 0.786, 0.8751], ["O", 0.2727, 0.8938, 0.6206], ["O", 0.1517, 0.2713, 0.4497], ["O", 0.9655, 0.0925, 0.9614], ["O", 0.1233, 0.0272, 0.7493], ["Hf", 0.7245, 0.6175, 0.3746], ["O", 0.9326, 0.3904, 0.4165], ["O", 0.3978, 0.6139, 0.1908], ["N", 0.8278, 0.9623, 0.6983], ["O", 0.6159, 0.2934, 0.2272], ["B", 0.442, 0.5524, 0.289], ["Hf", 0.7581, 0.9417, 0.8857], ["O", 0.6098, 0.0623, 0.2673], ["B", 0.6789, 0.3998, 0.2114], ["Hf", 0.228, 0.6112, 0.2789], ["O", 0.5452, 0.3389, 0.7686], ["B", 0.8203, 0.3589, 0.3916], ["Hf", 0.0003, 0.9315, 0.6527], ["Hf", 0.0548, 0.4978, 0.0254], ["Hf", 0.1089, 0.1934, 0.6076], ["O", 0.9391, 0.6188, 0.1239], ["O", 0.0626, 0.3857, 0.6275], ["O", 0.6171, 0.6477, 0.9512], ["Hf", 0.2, 0.8665, 0.1393], ["Hf", 0.9989, 0.5372, 0.5262], ["O", 0.1223, 0.5986, 0.6729], ["O", 0.5125, 0.3267, 0.4962], ["O", 0.2494, 0.9665, 0.3012], ["Hf", 0.4018, 0.0379, 0.6203], ["Hf", 0.6953, 0.8965, 0.3076], ["O", 0.7568, 0.9985, 0.0821], ["Hf", 0.5821, 0.4516, 0.9316], ["O", 0.8724, 0.9204, 0.2845], ["N", 0.0467, 0.7648, 0.5622], ["N", 0.2228, 0.9742, 0.9656], ["Hf", 0.6138, 0.1717, 0.4389], ["B", 0.9272, 0.27, 0.166], ["O", 0.6773, 0.5094, 0.5312], ["O", 0.8529, 0.5525, 0.636], ["B", 0.8452, 0.0959, 0.7171], ["Hf", 0.4149, 0.9733, 0.9642], ["Hf", 0.5777, 0.1615, 0.7977], ["Hf", 0.3472, 0.589, 0.9955], ["O", 0.2122, 0.6882, 0.0876], ["Hf", 0.5111, 0.4554, 0.6316], ["N", 0.771, 0.1497, 0.808], ["O", 0.6713, 0.4827, 0.1215], ["Hf", 0.632, 0.1436, 0.1003], ["Hf", 0.7886, 0.6259, 0.0148], ["Hf", 0.9477, 0.7535, 0.248], ["O", 0.4769, 0.6395, 0.6181], ["Hf", 0.4205, 0.007, 0.2599], ["O", 0.6558, 0.5513, 0.7341], ["O", 0.8984, 0.6411, 0.3926], ["O", 0.496, 0.8766, 0.5884], ["O", 0.2794, 0.2696, 0.2738], ["O", 0.0, 0.3545, 0.9227], ["N", 0.0544, 0.7866, 0.7896], ["O", 0.7611, 0.2666, 0.4432], ["O", 0.4441, 0.5425, 0.8339], ["N", 0.4455, 0.121, 0.1036], ["O", 0.33, 0.4187, 0.6157], ["N", 0.5844, 0.1016, 0.6184], ["O", 0.9435, 0.1458, 0.6643], ["O", 0.7215, 0.0166, 0.4478], ["O", 0.0849, 0.0112, 0.5111], ["Hf", 0.0991, 0.3388, 0.2924], ["N", 0.6775, 0.777, 0.4628], ["O", 0.6408, 0.2697, 0.9634], ["Hf", 0.1294, 0.1337, 0.9102], ["Hf", 0.2266, 0.872, 0.8045], ["O", 0.1739, 0.2585, 0.7745], ["O", 0.0266, 0.89, 0.1161], ["O", 0.6407, 0.851, 0.7796], ["O", 0.179, 0.4639, 0.1624], ["O", 0.5943, 0.0246, 0.9422], ["O", 0.7791, 0.4619, 0.9219], ["O", 0.9667, 0.3893, 0.1603], ["O", 0.9708, 0.6107, 0.9038], ["O", 0.8247, 0.2354, 0.1027], ["O", 0.7479, 0.7247, 0.2171], ["O", 0.51, 0.865, 0.3233], ["Hf", 0.3384, 0.2918, 0.4496], ["Hf", 0.18, 0.8591, 0.4486], ["O", 0.3648, 0.4776, 0.3515], ["N", 0.1181, 0.762, 0.2973], ["O", 0.5423, 0.5945, 0.345], ["N", 0.8543, 0.7891, 0.9207], ["Hf", 0.524, 0.7078, 0.7911], ["O", 0.3806, 0.8809, 0.1242], ["Hf", 0.672, 0.9227, 0.5969], ["Hf", 0.4807, 0.7422, 0.4639], ["Hf", 0.8377, 0.2898, 0.9233], ["B", 0.9594, 0.7324, 0.8742], ["N", 0.41, 0.0683, 0.799], ["O", 0.2877, 0.1689, 0.5839], ["O", 0.7627, 0.4327, 0.3028], ["O", 0.2067, 0.5115, 0.9094], ["B", 0.7359, 0.5404, 0.6382], ["O", 0.1239, 0.5102, 0.3911], ["O", 0.2073, 0.2422, 0.0266], ["Hf", 0.3495, 0.2814, 0.1078], ["Hf", 0.9246, 0.0343, 0.1388], ["O", 0.3106, 0.7277, 0.4185]]}, "run_times": ["r²SCAN and HSE06 on the channel's crystal in our DFT code (4 atoms): 11 s on 16 vCPUs (Intel Xeon).", "melt, quench and vibrations of the glass with PET-MAD, 6 runs (109 atoms): 2,506 to 2,654 s each on 4 vCPUs (AMD EPYC).", "r²SCAN relaxation of the glass in our DFT code, 6 runs (109 atoms): 386 to 775 s each on 16 vCPUs (Intel Xeon).", "levels of the glass in our DFT code, once with HSE06 and twice with dielectric-dependent PBE0, 6 runs (109 atoms): 674 to 2,979 s each on 16 vCPUs (Intel Xeon).", "melt and quench of the insulator on the channel with PET-MAD, 10 runs (288 atoms): 942 to 2,971 s each on 16 vCPUs (AMD EPYC, Intel Xeon).", "r²SCAN relaxation of the stack in our DFT code, 10 runs (378 atoms): 438 to 1,867 s each on 16 vCPUs (AMD EPYC, Intel Xeon)."]}